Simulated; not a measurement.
{"formula": "MgSc2TaN4", "space_group": "P2/m", "property": "relaxed structure and formation energy", "method": {"name": "r²SCAN", "program": "dft", "known_error": "On compounds other than oxides and halides in our tests, it missed measured formation enthalpies by 0.06 eV per atom and volumes by 1.6% on average. Its competing phases and elements may have used any of our builds. Put on one zero, their energies agreed within 0.13 meV per atom in nine of ten, but about one magnetic run in fifty ended in another state."}, "notes": ["A learned potential took the relaxation's first steps, and DFT finished it. No distortion of lower symmetry was looked for, except any that an order of spins or orbitals brings, so the crystal may be unstable against one.", "The values with spin–orbit coupling rest on a further run, with no atom moved. All the others leave it out.", "The hull is built from a list of measured and predicted phases of these elements, in the same method. Most of those were relaxed by a learned potential and then loosely by DFT, which in a few left the potential's cell as it was.", "In our tests the cohesive energies of 22 transition metals missed by 0.4 eV per atom on average, and a compound carries its elements' errors in proportion.", "The states at the Fermi level are averaged over about 0.1 eV.", "A label such as Sc1 counts that element's sites, in the structure's order.", "The formation energy is relative to hcp Mg, hcp Sc (ferromagnetic in r²SCAN, unlike the real metal; the moments lower that metal by about 40 meV per Sc atom), bcc Ta and N₂ molecules.", "Our list of phases has no other structure of this formula, so none was compared."], "structure": {"cell": {"a": 5.398, "b": 3.126, "c": 5.407, "beta": 109.04}, "sites": [["Mg", "1a", 0, 0, 0], ["Sc", "1e", 0.5, 0.5, 0], ["Sc", "1g", 0.5, 0, 0.5], ["Ta", "1f", 0, 0.5, 0.5], ["N", "2m", 0.2417, 0, 0.742], ["N", "2n", 0.242, 0.5, 0.2608]], "relaxed_in": "r²SCAN", "before_relaxation": {"source": "a calculated one from the Alexandria database", "space_group": "P2/m", "cell": {"a": 5.425, "b": 3.142, "c": 5.442, "beta": 109.09}, "sites": [["Mg", "1a", 0, 0, 0], ["Sc", "1e", 0.5, 0.5, 0], ["Sc", "1g", 0.5, 0, 0.5], ["Ta", "1f", 0, 0.5, 0.5], ["N", "2m", 0.241, 0, 0.7417], ["N", "2n", 0.2425, 0.5, 0.2603]]}}, "values": {"formation_energy_eV_per_atom": -1.759, "energy_above_hull_meV_per_atom": 27, "cohesive_energy_eV_per_atom": 6.37, "band_gap_eV": 0.0, "states_at_fermi_level_per_eV_per_atom": 0.15, "unenhanced_sommerfeld_coefficient_mJ_per_K2_per_mol_of_atoms": 0.35, "density_g_per_cm3": 6.76, "volume_Å3_per_atom": 10.78, "magnetic_order": "none", "formation_energy_with_spin_orbit_eV_per_atom": -1.757, "band_gap_with_spin_orbit_eV": 0.0, "states_at_fermi_level_with_spin_orbit_per_eV_per_atom": 0.15, "dimensions_of_bonding": 3, "is_polar": false, "nearest_neighbours_Å": {"Ta–N": 2.12, "Mg–N": 2.2, "Sc–N": 2.2}, "neighbours": {"Mg": "6 N (2 at 2.20 and 4 at 2.22 Å) [MgN₆ octahedron, angles 87 to 93°]", "Sc1": "6 N (4 at 2.25 and 2 at 2.28 Å), 4 Mg at 3.12 Å, 6 Sc (4 at 3.12 and 2 at 3.13 Å) and 2 Ta at 3.14 Å [ScN₆ octahedron]", "Sc2": "6 N (2 at 2.20 and 4 at 2.21 Å), 4 Ta at 3.12 Å, 6 Sc (4 at 3.12 and 2 at 3.13 Å) and 2 Mg at 3.14 Å [ScN₆ octahedron, angles 87 to 93°]", "Ta": "6 N (2 at 2.12 and 4 at 2.18 Å), 6 Sc (4 at 3.12 and 2 at 3.14 Å), 4 Mg at 3.12 Å and 2 Ta at 3.13 Å [TaN₆ octahedron]", "N1": "2 Ta at 2.18 Å, 1 Mg at 2.20 Å and 3 Sc (1 at 2.20 and 2 at 2.25 Å)", "N2": "1 Ta at 2.12 Å, 3 Sc (2 at 2.21 and 1 at 2.28 Å) and 2 Mg at 2.22 Å"}, "shortest_distances_of_other_pairs_Å": {"Mg–Mg": 3.13}, "lowest_mixture_of_other_formulas": [{"formula": "Sc9TaN10", "space_group": "P-1", "share_of_atoms": 0.469, "formation_energy_eV_per_atom": -2.13, "structure_is_from": "our own calculations"}, {"formula": "Mg2TaN3", "space_group": "C2/m", "share_of_atoms": 0.375, "formation_energy_eV_per_atom": -1.323, "structure_is_by_analogy": true}, {"formula": "ScTaN2", "space_group": "P6_3/mmc", "share_of_atoms": 0.156, "formation_energy_eV_per_atom": -1.867, "structure_is_from": "the Materials Project"}], "energy_above_that_mixture_meV_per_atom": 27}, "notes_on_the_results": {"notes": ["Through its 6 N, Mg shares edges with 2 Mg, 6 Sc and 4 Ta, and corners with 6 Sc. Through its 6 N, Sc1 shares edges with 4 Mg, 6 Sc and 2 Ta, and corners with 6 Ta. Through its 6 N, Sc2 shares edges with 2 Mg, 6 Sc and 4 Ta, and corners with 6 Mg. Through its 6 N, Ta shares edges with 4 Mg, 6 Sc and 2 Ta, and corners with 6 Sc.", "No lower state came from starting with parallel spins."]}, "run_times": {"relaxation_and_ground_state": ["The learned potential PET-MAD, first guess at the structure, which DFT may not use (8 atoms): 15 s on 4 vCPUs (AMD EPYC).", "r²SCAN single point, 4 runs (8 atoms): from 8 s (120 k-points, spin-polarised) to 14 s (384 k-points, spin-polarised, light settings) on 4 vCPUs (AMD EPYC), summing to 43 s.", "r²SCAN single point (8 atoms, 1,008 k-points): 7 s on 16 vCPUs (AMD EPYC).", "r²SCAN relaxation, 2 runs (8 atoms): 8 s (420 k-points, 5 steps) and 11 s (1,008 k-points, 3 steps) on 16 vCPUs (AMD EPYC).", "r²SCAN single point with band energies (8 atoms, 540 k-points, bands at 690 k-points): 11 s on 16 vCPUs (AMD EPYC).", "r²SCAN single point with density of states (8 atoms, 250 k-points, 2,000-point k-mesh for the density of states): 10 s on 16 vCPUs (AMD EPYC).", "r²SCAN+SOC single point with density of states (8 atoms, 250 k-points, 2,000-point k-mesh for the density of states): 26 s on 16 vCPUs (AMD EPYC).", "Together these used 23 vCPU-minutes."]}}